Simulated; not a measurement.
{"formula": "Cr2AlC", "space_group": "P6_3/mmc", "property": "dilute substitutional solute", "of": {"solute": "Te"}, "method": {"name": "r²SCAN supercell, relaxed in a fixed cell and corrected for its strain", "program": "dft", "known_error": "In pure non-magnetic metals, plain r²SCAN missed 22 measured heats of solution by 0.13 eV on average and up to 0.5, 32 changes of volume by 0.6 Å³ and up to 3.8, with transition metals' the worst, and 18 bindings with a vacancy by 0.07 eV and up to 0.2, and all three heats at saturation were 0.3 to 0.7 eV too high; no compound was checked; no magnet was checked in this functional."}, "notes": ["One atom of Te took the place of one of Al or Cr or C in an antiferromagnetic supercell of 96 atoms that repeats every 9.9 Å, and the atoms were relaxed in the fixed cell. Each of three unlike sites was calculated.", "No site between the atoms was calculated. Each relaxation kept its starting symmetry, so a lower form with less would have been missed. Zero-point motion and the entropy of vibrations are left out.", "The remaining notes are on the crystal's structure and ground state.", "r²SCAN can give a metal moments that are too large, or that the real one lacks, and can choose the wrong order."], "caution": "The crystal's structure or ground state is in some doubt; see the notes after the results.", "structure": {"cell": {"a": 2.852, "c": 12.795}, "sites": [["Cr", "4f", "1/3", "2/3", 0.5857], ["Al", "2c", "1/3", "2/3", 0.25], ["C", "2a", 0, 0, 0]], "relaxed_in": "r²SCAN", "starting_structure": "a calculated one from the Materials Project"}, "values": {"replaces": "Al", "heat_of_solution_from_its_element_eV": 1.52, "chemical_potential_of_the_replaced_atom_for_that_heat_from_its_element_eV": -0.51, "heat_of_solution_at_saturation_eV": 2.32, "change_of_volume_Å3_per_solute_atom": 6.2}, "ground_state": {"method": "r²SCAN", "program": "dft", "energy_above_hull_meV_per_atom": 0, "magnetic_order": "antiferromagnetic"}, "notes_on_the_results": {"notes": ["Its heat of solution on Al is 1.52 eV, counted from trigonal Te (space group P3_121). That is for the growth of the host that favours the solute most, with a chemical potential, counted from the element at 0 K, of −0.51 eV for Al, in equilibrium with elemental Cr and solid Cr₃C₂ from the Materials Project. It would be 5.94 eV on Cr and 6.71 eV on C, in the growth that favours each. So those differences aren't site preferences. In a growth in which the host is poorest in Al, the Te prefers the site of Al to that of Cr by 4.48 eV. In a growth in which the host is poorest in Cr, the Te prefers the site of Al to that of Cr by 4.31 eV. In a growth in which the host is poorest in C, the Te prefers the site of Al to that of Cr by 4.43 eV. At saturation the heat on Al is 2.32 eV, with chemical potentials, counted from the elements at 0 K, of −0.80 eV for Te and −0.51 eV for Al, in equilibrium with elemental C, solid Cr₃C₂ from the Materials Project and solid Cr₃Te₄ from the Materials Project. The higher that is, the less dissolves.", "Relaxing moves the nearest atoms: 6 Cr by 0.01 Å inwards on average; 6 Al by 0.12 Å outwards on average. By the cell's stress and the host's bulk modulus, each atom of Te would swell the crystal by 6.2 Å³, or 55% of a mean atom's volume. For the fixed cell's strain, 0.01 eV has been taken off its energy there. The Te itself has next to no moment. The cell has a net moment of 0.48 μB.", "The remaining notes are on the crystal's structure and ground state.", "In its magnetic order, a distortion strains the crystal by up to 0.2% and shifts atoms by up to 0.04 Å, which is averaged out in the structure that is given."]}, "run_times": {"this_property": ["Choice of a supercell: 2 s on 16 vCPUs (Intel Xeon).", "r²SCAN single point, 5 runs (spin-polarised): from 21 s (16 atoms, 864 k-points) to 7.4 min (96 atoms, 144 k-points) on 16 vCPUs (AMD EPYC), summing to 16 min.", "r²SCAN single point (96 atoms, 144 k-points, spin-polarised): 6.9 min on 32 vCPUs (AMD EPYC).", "r²SCAN relaxation in a fixed cell, 6 runs (96 atoms, 16 k-points, spin-polarised): from 2.0 min (6 steps) to 5.2 min (9 steps) on 16 vCPUs (AMD EPYC), summing to 21 min.", "Together these used 13 vCPU-hours.", "Its runs, timed or not, include those on the perfect crystal, but not any shared ones behind its elements' energies and its competing phases."]}}